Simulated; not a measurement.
{"series": "decomposition of an adsorbed fragment, as the reaction changes (crystal: Ge; face: (001)-2×1; cover of the other sites: none; site: the two atoms of one dimer; other atom's group: H; strain: strained by −3.0% in its plane)", "what_changes": "the reaction", "about": "These values are gathered from the members' own records, and the series may have further members that aren't given here. A pair of members is compared in the methods that have both. The methods disagree on it if two put it in opposite orders, each by more than any stated margin, and it's otherwise too close to tell if one is within that margin. Signs are counted likewise. A percentage is null where the mean size is within the margin. Agreement between methods doesn't show that they're right.", "quantities": [{"quantity": "the barrier from the lowest earlier minimum on the surface to the saddle, in eV", "methods_and_checks": ["Plane-wave PAW DFT on slabs in the DFT code, with no zero-point terms. A learned potential proposed the structures, r²SCAN+rVV10 converged them, and any other method is a single point on those. This sort of step missed our check against measurements. Against a barrier that we estimated from the measured lifetime of SiH₃ on Si(001) and an assumed prefactor, with zero-point terms added and the lowest of our mechanisms, r²SCAN+rVV10 was 0.34 eV too low (36% of its size). On the same structures the error was 0.34 eV (37%) in HSE06-D3(BJ), 0.53 eV (56%) in rev-vdW-DF2, 0.40 eV (43%) in RPBE. RPBE has no dispersion term, so can put a state that dispersion binds, as it does a large adsorbed molecule, far too high. The methods' agreement is therefore also counted without it."], "members": [{"member": "BH₂* → BH* + H*, at the two atoms of one dimer (Ge–BH₂ and Ge–H)", "note": "Its own record lists a doubt.", "r²SCAN+rVV10": 1.63, "HSE06-D3(BJ)": 1.76, "rev-vdW-DF2": 1.53, "RPBE": 1.6}, {"member": "GeH₃* → GeH₂* + H*, at the two atoms of one dimer (Ge–GeH₃ and Ge–H)", "note": "No path was found."}, {"member": "PH₂* → PH* + H*, at the two atoms of one dimer (Ge–PH₂ and Ge–H)", "note": "Its own record lists a doubt. The program warned of one of its states in HSE06-D3(BJ).", "r²SCAN+rVV10": 1.33, "HSE06-D3(BJ)": 1.6, "rev-vdW-DF2": 1.16, "RPBE": 1.19}, {"member": "SiH₃* → SiH₂* + H*, at the two atoms of one dimer (Ge–SiH₃ and Ge–H)", "note": "Its value was withheld."}], "agreement": {"margin": 0.03, "all methods but RPBE": {"on_each_member's_sign": {"agree": 2, "disagree": 0}, "on_each_pair's_order": {"agree": 1, "disagree": 0}}, "all methods": {"on_each_member's_sign": {"agree": 2, "disagree": 0}, "on_each_pair's_order": {"agree": 1, "disagree": 0}}, "HSE06-D3(BJ) against r²SCAN+rVV10": {"on_each_member's_sign": {"agree": 2, "disagree": 0}, "on_each_pair's_order": {"agree": 1, "disagree": 0}, "mean_difference": 0.2, "mean_absolute_difference_as_percent_of_the_mean_size": 13.5, "mean_absolute_difference_in_changes_between_members_as_percent_of_their_mean_size": 46.7}, "rev-vdW-DF2 against r²SCAN+rVV10": {"on_each_member's_sign": {"agree": 2, "disagree": 0}, "on_each_pair's_order": {"agree": 1, "disagree": 0}, "mean_difference": -0.135, "mean_absolute_difference_as_percent_of_the_mean_size": 9.1, "mean_absolute_difference_in_changes_between_members_as_percent_of_their_mean_size": 23.3}, "RPBE against r²SCAN+rVV10": {"on_each_member's_sign": {"agree": 2, "disagree": 0}, "on_each_pair's_order": {"agree": 1, "disagree": 0}, "mean_difference": -0.085, "mean_absolute_difference_as_percent_of_the_mean_size": 5.7, "mean_absolute_difference_in_changes_between_members_as_percent_of_their_mean_size": 36.7}}}, {"quantity": "the largest rise on the whole way from the reactants to the products, any desorption included, in eV", "methods_and_checks": ["Plane-wave PAW DFT on slabs in the DFT code, with no zero-point terms. A learned potential proposed the structures, r²SCAN+rVV10 converged them, and any other method is a single point on those. This sort of step missed our check against measurements. Against a barrier that we estimated from the measured lifetime of SiH₃ on Si(001) and an assumed prefactor, with zero-point terms added and the lowest of our mechanisms, r²SCAN+rVV10 was 0.34 eV too low (36% of its size). On the same structures the error was 0.34 eV (37%) in HSE06-D3(BJ), 0.53 eV (56%) in rev-vdW-DF2, 0.40 eV (43%) in RPBE. RPBE has no dispersion term, so can put a state that dispersion binds, as it does a large adsorbed molecule, far too high. The methods' agreement is therefore also counted without it."], "members": [{"member": "BH₂* → BH* + H*, at the two atoms of one dimer (Ge–BH₂ and Ge–H)", "note": "Its own record lists a doubt.", "r²SCAN+rVV10": 1.63, "HSE06-D3(BJ)": 1.76, "rev-vdW-DF2": 1.53, "RPBE": 1.6}, {"member": "GeH₃* → GeH₂* + H*, at the two atoms of one dimer (Ge–GeH₃ and Ge–H)", "note": "No path was found."}, {"member": "PH₂* → PH* + H*, at the two atoms of one dimer (Ge–PH₂ and Ge–H)", "note": "Its own record lists a doubt. The program warned of one of its states in HSE06-D3(BJ).", "r²SCAN+rVV10": 1.33, "HSE06-D3(BJ)": 1.6, "rev-vdW-DF2": 1.16, "RPBE": 1.19}, {"member": "SiH₃* → SiH₂* + H*, at the two atoms of one dimer (Ge–SiH₃ and Ge–H)", "note": "Its value was withheld."}], "agreement": {"margin": 0.03, "all methods but RPBE": {"on_each_member's_sign": {"agree": 2, "disagree": 0}, "on_each_pair's_order": {"agree": 1, "disagree": 0}}, "all methods": {"on_each_member's_sign": {"agree": 2, "disagree": 0}, "on_each_pair's_order": {"agree": 1, "disagree": 0}}, "HSE06-D3(BJ) against r²SCAN+rVV10": {"on_each_member's_sign": {"agree": 2, "disagree": 0}, "on_each_pair's_order": {"agree": 1, "disagree": 0}, "mean_difference": 0.2, "mean_absolute_difference_as_percent_of_the_mean_size": 13.5, "mean_absolute_difference_in_changes_between_members_as_percent_of_their_mean_size": 46.7}, "rev-vdW-DF2 against r²SCAN+rVV10": {"on_each_member's_sign": {"agree": 2, "disagree": 0}, "on_each_pair's_order": {"agree": 1, "disagree": 0}, "mean_difference": -0.135, "mean_absolute_difference_as_percent_of_the_mean_size": 9.1, "mean_absolute_difference_in_changes_between_members_as_percent_of_their_mean_size": 23.3}, "RPBE against r²SCAN+rVV10": {"on_each_member's_sign": {"agree": 2, "disagree": 0}, "on_each_pair's_order": {"agree": 1, "disagree": 0}, "mean_difference": -0.085, "mean_absolute_difference_as_percent_of_the_mean_size": 5.7, "mean_absolute_difference_in_changes_between_members_as_percent_of_their_mean_size": 36.7}}}, {"quantity": "the reaction energy, in eV", "methods_and_checks": ["Plane-wave PAW DFT on slabs in the DFT code, with no zero-point terms. A learned potential proposed the structures, r²SCAN+rVV10 converged them, and any other method is a single point on those. This sort of step missed our check against measurements. Against a barrier that we estimated from the measured lifetime of SiH₃ on Si(001) and an assumed prefactor, with zero-point terms added and the lowest of our mechanisms, r²SCAN+rVV10 was 0.34 eV too low (36% of its size). On the same structures the error was 0.34 eV (37%) in HSE06-D3(BJ), 0.53 eV (56%) in rev-vdW-DF2, 0.40 eV (43%) in RPBE. RPBE has no dispersion term, so can put a state that dispersion binds, as it does a large adsorbed molecule, far too high. The methods' agreement is therefore also counted without it."], "members": [{"member": "BH₂* → BH* + H*, at the two atoms of one dimer (Ge–BH₂ and Ge–H)", "note": "Its own record lists a doubt.", "r²SCAN+rVV10": -0.3, "HSE06-D3(BJ)": -0.18, "rev-vdW-DF2": -0.04, "RPBE": -0.03}, {"member": "GeH₃* → GeH₂* + H*, at the two atoms of one dimer (Ge–GeH₃ and Ge–H)", "note": "Its own record lists a doubt.", "r²SCAN+rVV10": -0.5, "HSE06-D3(BJ)": -0.44, "rev-vdW-DF2": -0.32, "RPBE": -0.23}, {"member": "PH₂* → PH* + H*, at the two atoms of one dimer (Ge–PH₂ and Ge–H)", "note": "Its own record lists a doubt.", "r²SCAN+rVV10": -0.09, "HSE06-D3(BJ)": 0.01, "rev-vdW-DF2": 0.04, "RPBE": 0.08}, {"member": "SiH₃* → SiH₂* + H*, at the two atoms of one dimer (Ge–SiH₃ and Ge–H)", "note": "Its own record lists a doubt.", "r²SCAN+rVV10": -0.33, "HSE06-D3(BJ)": -0.28, "rev-vdW-DF2": -0.12, "RPBE": -0.04}], "agreement": {"margin": 0.03, "all methods but RPBE": {"on_each_member's_sign": {"agree": 3, "disagree": 1}, "on_each_pair's_order": {"agree": 5, "disagree": 0, "too_close_to_tell": 1}}, "all methods": {"on_each_member's_sign": {"agree": 2, "disagree": 1, "too_close_to_tell": 1}, "on_each_pair's_order": {"agree": 5, "disagree": 0, "too_close_to_tell": 1}}, "HSE06-D3(BJ) against r²SCAN+rVV10": {"on_each_member's_sign": {"agree": 3, "disagree": 0, "too_close_to_tell": 1}, "on_each_pair's_order": {"agree": 5, "disagree": 0, "too_close_to_tell": 1}, "mean_difference": 0.0825, "mean_absolute_difference_as_percent_of_the_mean_size": 27.0, "mean_absolute_difference_in_changes_between_members_as_percent_of_their_mean_size": 19.8}, "rev-vdW-DF2 against r²SCAN+rVV10": {"on_each_member's_sign": {"agree": 3, "disagree": 1}, "on_each_pair's_order": {"agree": 5, "disagree": 0, "too_close_to_tell": 1}, "mean_difference": 0.195, "mean_absolute_difference_as_percent_of_the_mean_size": 63.9, "mean_absolute_difference_in_changes_between_members_as_percent_of_their_mean_size": 33.3}, "RPBE against r²SCAN+rVV10": {"on_each_member's_sign": {"agree": 2, "disagree": 1, "too_close_to_tell": 1}, "on_each_pair's_order": {"agree": 5, "disagree": 0, "too_close_to_tell": 1}, "mean_difference": 0.25, "mean_absolute_difference_as_percent_of_the_mean_size": 82.0, "mean_absolute_difference_in_changes_between_members_as_percent_of_their_mean_size": 28.6}}}]}